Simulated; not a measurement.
{"film": "amorphous In₂O₃", "defect": "an oxygen vacancy", "method": "Plane-wave PAW DFT in VASP 6.6.1, with the potentials In_d, Ga_d_GW, Zn, O and H, at 450 eV, in a periodic amorphous cell of about 72 metal atoms, made self-consistent at the one k-point (¼, ¼, ¼). Each run begins with a rough one in PBEsol, which in a charged cell gives a BRMIX warning, as it starts from neutral atoms. Every run is a single point at a structure that r²SCAN relaxed in our DFT code, in a cell that a learned potential had quenched. A defect's structure is a minimum from a search about one site. It needn't be the lowest there, nor its charge the stable one. The cell has one defect for about 100 O, and a uniform background cancels any charge. Its O are matched to the perfect film's by the least movement, which also names any vacant site, and a distance from the defect is from the nearest of that site and its H. r²SCAN and LAK are meta-GGAs, and HSE06 is a screened hybrid. A shift is a core electron's binding energy, as XPS sees it, less its element's mean in the perfect cell. An initial-state shift has no hole, and is that of the depth of r²SCAN's 1s level, for the metals too. A shift with the hole comes from the cost in total energy of taking an electron from one atom's O 1s, In 3d, Ga 2p or Zn 2p shell and out of the cell, while the valence electrons relax, without spin, and the atoms and the other core electrons are held. That cost less the 1s level's depth is set against its mean over eight O, or two atoms of that metal, drawn at random from the perfect cell, and the difference is added to the initial-state shift. A defect's cell is aligned with the perfect one on the levels of the half of the atoms that lie furthest from the defect. The atoms described are any hydroxyl's O, the nearest metal to any H on metal and, where electrons are trapped, the nearby metal or pair of metals whose spheres gain most s electrons in r²SCAN. Beside an H, those must also match the metals that hold the electrons in our DFT code. If that leaves no O or no metal, the most changed one is added, which is that within 4 Å whose 1s level the defect moves most, up or down. In, Ga and Zn count as bonded to O within 2.65, 2.35 and 2.5 Å, and to H within 2.45, 2.2 and 2.25, and H to O within 1.3.", "film's_making": "The film is modelled by 7 cubic, periodic and stoichiometric cells of 180 atoms, with no surface and no hydrogen of their own. A learned potential cooled each from a melt, at 30 K/ps from 1,900 to 700 K, at no pressure. Most compositions were cooled more slowly, but those like this one then tend to crystallise. 5 more of this film's cells were dropped for beginning to crystallise. r²SCAN relaxed the cells to zero pressure, though a cube keeps a shear stress of about 1 GPa, and aged them: it put a vacancy (neutral, and +2) or a proton at each O, or a hydride beside each metal atom, relaxed, undid that and relaxed again, and kept any form that was over 0.04 eV lower with no O–O or metal–metal bond. A wider search can still find lower ones. A sputtered or ALD film isn't made so, and its structure may differ.", "known_errors": "An initial-state shift can have the wrong sign beside a defect: in our first 450 or so defects, r²SCAN's hole added 0.4 to 1.0 eV at a hydroxyl, and took 0.3 to 1.0 eV from a metal with trapped electrons, 0.2 ± 0.1 from a hydride's metal and 0.1 ± 0.2 from an O beside a vacancy. Beside a charged defect that was alone, with no free carriers, the shifts would be roughly 0.2 eV higher for each positive charge and lower for each negative one, which can be 100% of them, and that isn't added. The few drawn atoms leave the zero of the shifts with a hole unsure by about 0.04 eV, or 8% of a shift of 0.5 eV. In five defects' cells, a cutoff of 600 eV or four k-points moved r²SCAN's shifts by at most 0.01 eV, or 2% of their mean size. Between gases, such shifts were within about 5% of those of PySCF with all electrons, though each metal had only two or three gases. No larger cell was tried, and no second code has repeated a film.", "lab_check": "Against hydroxyls' measured O 1s shifts in eight crystalline hydroxides and oxyhydroxides, r²SCAN's were 14% (0.16 eV) off on average, mostly too small, which passes our bar of 25%. LAK's and HSE06's were 12% off. In amorphous InGaZnO₄, ZnGa₂O₄ and ZnAl₂O₄, seven separations of O 1s from a metal's line, less the same in that metal's own oxide, were 92% (0.23 eV) off in r²SCAN, which misses that bar, though the sources themselves scatter by 0.1 to 0.3 eV. The shifts of metal–metal bonds in GaSe and InSe had the right sign and were 33% too small, but are too few for a test. No shift at a vacancy or a hydride was checked.", "series": "XPS shifts: oxygen vacancies in amorphous In₂O₃", "cell": {"name": "cell 3, site 153", "atoms_with_no_defect": "In72 O108", "side_Å": 13.46, "film's_density_g/cm³": 6.77}, "charge": "+2", "metals_about_the_vacant_site_in_the_perfect_film": "In4", "atoms_within_4_Å_of_the_defect_or_described_below,_by_their_numbers_in_this_cell,_xyz_in_Å": "the vacant site: 0.00 0.00 0.00; In 35: -0.82 1.54 -1.53; In 48: 2.15 1.16 0.37; In 2: 1.12 -2.23 0.46; O 155: -1.77 -0.18 1.84; In 26: -2.07 -1.54 0.13; O 105: 0.31 -2.10 -1.50; O 122: 2.49 -0.79 -0.52; O 177: 1.18 -1.02 2.17; O 171: -2.32 -0.06 -1.40; O 156: 0.62 2.08 1.68; O 74: 0.97 2.60 -0.91; O 170: 0.31 0.47 -2.91; In 65: -1.54 1.92 1.94; O 113: -0.77 -3.00 0.84; O 90: -2.23 2.34 -0.12; In 66: 1.68 -1.11 -2.77; In 52: -0.44 -0.74 3.51", "atoms": [{"line": "O 1s of atom 105", "is": "the most changed O within 4 Å", "neighbours_(and_how_many_O_each_metal_has)": "In at 2.04 Å (5 O), In at 2.12 Å (6 O), In at 2.13 Å (5 O)", "from_the_defect_Å": 2.6, "in_the_perfect_film": "In at 1.99 Å (5 O), In at 2.06 Å (6 O), In at 2.11 Å (6 O)", "moved_from_there_Å": 0.32, "initial-state_shift_in_r²SCAN_eV": 0.01, "of_which_the_change_from_the_perfect_film_eV": 0.59, "shift_with_the_hole_eV": {"r²SCAN": 0.0, "LAK": 0.01, "HSE06": 0.01}}, {"line": "In 3d of atom 35", "is": "the most changed metal within 4 Å", "neighbours": "O at 2.08, 2.09, 2.14, 2.18 and 2.20 Å; nearest metal In at 3.16 Å", "from_the_defect_Å": 2.32, "in_the_perfect_film": "O at 2.11, 2.14, 2.17, 2.19, 2.22 and 2.24 Å; nearest metal In at 3.21 Å", "moved_from_there_Å": 0.19, "initial-state_shift_in_r²SCAN_eV": 0.22, "of_which_the_change_from_the_perfect_film_eV": 0.82, "shift_with_the_hole_eV": {"r²SCAN": 0.23, "LAK": 0.21, "HSE06": 0.26}}], "other_atoms_within_4_Å": {"columns": "the atom (and its neighbours), its distance from the defect in Å, its initial-state shift in r²SCAN, and the change in that from the perfect film, in eV", "rows": ["In 48 (5 O, was 6 O) 2.47 0.45 0.41", "In 2 (5 O, was 6 O) 2.54 0.14 0.51", "O 155 (In4) 2.56 0.42 0.23", "In 26 (5 O, was 6 O) 2.59 0.20 0.18", "O 122 (In4) 2.66 0.51 0.50", "O 177 (In3) 2.67 0.04 0.32", "O 171 (In4) 2.72 0.47 0.40", "O 156 (In4) 2.74 0.06 0.27", "O 74 (In4) 2.92 0.50 0.43", "O 170 (In3) 2.97 -0.32 0.38", "In 65 (6 O) 3.14 0.36 0.04", "O 113 (In3) 3.21 0.11 0.33", "O 90 (In4) 3.23 0.20 0.29", "In 66 (6 O) 3.43 0.04 0.30", "In 52 (5 O) 3.61 0.36 0.08"]}, "initial-state_shifts_in_r²SCAN_of_the_cell's_107_O": {"mean_change_from_the_perfect_film_of_the_10_within_4_Å_eV": 0.37, "greatest_eV": {"here": 0.86, "at_the_same_sites_in_the_perfect_film": 0.77}, "number_over_+0.8_eV": {"here": 1, "at_the_same_sites_in_the_perfect_film": 0}}, "rough_addition_to_the_shifts_beside_the_defect_if_it_were_alone,_with_no_background_or_free_carriers,_as_a_point_charge_in_the_film's_calculated_static_permittivity_eV": 0.31, "mean_seconds_for_one_hole_on_16_vCPUs,_with_the_last_two_starting_from_r²SCAN's_orbitals": {"the start in PBEsol": 256, "r²SCAN": 404, "LAK": 556, "HSE06": 2674}, "run_times": ["r²SCAN ground state, with core levels and field gradients, in VASP, 2 runs (179 to 180 atoms): 461 to 606 s each on 16 vCPUs (Intel Xeon).", "single points with a core hole in r²SCAN, then LAK, then HSE06, in VASP, 2 runs (179 atoms): 3,754 to 4,027 s each on 16 vCPUs (AMD EPYC, Intel Xeon).", "LAK ground state, with core levels and field gradients, in VASP (179 atoms): 929 s on 16 vCPUs (AMD EPYC).", "HSE06 ground state, with core levels and field gradients, in VASP (179 atoms): 2,040 s on 16 vCPUs (AMD EPYC)."]}